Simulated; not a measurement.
{"formula": "KUO3", "space_group": "Pm-3m", "property": "magnetic ground state among collinear orders", "method": {"name": "r²SCAN+U (U = 1 eV on uranium)", "program": "dft", "known_error": "On oxides and halides of Ce and uranium we have tested it on only two measured magnets, which are too few to give its error."}, "notes": ["The moments are spins alone, and a site's is that within a sphere whose radius is about 0.4 of its atom's shortest bond.", "The values with spin–orbit coupling rest on a further run, with no atom moved and the spins started along c. All the others leave it out.", "The moments on uranium are the spins alone, without the orbital moment, which opposes the spin and is usually as large or larger. The real moments on uranium, and their order, may be quite different, or they may vanish.", "In our tests on UO₂, CeO₂ and CeF₃, the gap in r²SCAN+U was about 1 to 3 eV too narrow (against the measured gaps in Chen and Kaltsoyannis, J. Phys. Chem. C 126, 11426, 2022; Lukens et al., Chemical Science, 2023; and Itoh et al., Journal of Luminescence, 2009).", "With spin–orbit coupling a gap in r²SCAN+U is usually too narrow, so it needn't be nearer the real one than the gap without."], "caution": "Some of these results are doubtful; see the notes after them.", "values": {"magnetic_order": "antiferromagnetic", "kind_of_order_is_decided_in_this_method": true, "net_moment_μB_per_formula_unit": 0.0, "site_moments_μB": {"U": [0.93, -0.93]}, "with_spin_orbit": {"sizes_of_spin_moments_μB": {"U": 0.87}}, "without_it_on_the_same_k_points": {"sizes_of_spin_moments_μB": {"U": 0.93}}, "list_of_orders": [{"order": "the ground state's order (spins opposed in all of the U–U pairs at 4.31 Å)", "energy_meV_per_magnetic_atom": -15.7}, {"order": "spins opposed in 2/3 of the U–U pairs at 4.31 Å", "energy_meV_per_magnetic_atom": -10.3}, {"order": "spins opposed in 1/3 of the U–U pairs at 4.31 Å", "energy_meV_per_magnetic_atom": -5.3}, {"order": "parallel spins", "energy_meV_per_magnetic_atom": 0}]}, "structure": {"cell": {"a": 4.308}, "sites": [["K", "1a", 0, 0, 0], ["U", "1b", 0.5, 0.5, 0.5], ["O", "3c", 0, 0.5, 0.5]], "relaxed_in": "r²SCAN+U (U = 1 eV on uranium)", "starting_structure": "a calculated one from the Materials Project"}, "measured": ["The measured magnetic order is antiferromagnetic, in a G-type pattern, at low temperature (quoted by Bes et al., Journal of Synchrotron Radiation, 2022).", "The measured ordered moment of its U atoms is about 0.2 μB, at a low temperature, by neutron diffraction, on a powder (Berghe et al., Journal of Solid State Chemistry, 2004). In U the orbital moment opposes the spin and is often the larger, so the measured moment can't be compared with a calculated spin, and any nearness of the two is chance.", "A real order can be non-collinear, or repeat over a longer distance than any of the few arrangements that are calculated.", "An ordered moment that is measured by neutrons includes the orbital part, and in an antiferromagnet is lowered by zero-point fluctuations of the spins, while a calculated one is the spin within a sphere."], "ground_state": {"method": "r²SCAN+U", "program": "dft", "energy_above_hull_meV_per_atom": 0}, "notes_on_the_results": {"notes": ["By their coarse meshes of k-points, the list's energies can be several meV off.", "Spins are opposed in all of the U–U pairs at 4.31 Å and in none at 6.09 Å. The spins form alternating (111) layers, 2.5 Å apart. The pairs that O bridges at over 140° are U–O–U at 4.31 Å (180°), all opposed.", "This is the lowest state found from five collinear starts. The list's distances and energies, per U, are from rougher runs with fewer k-points, on the structure relaxed from parallel spins. With the full k-points, and relaxed only where that promised a gain, this state lies 15.8 meV per U below parallel spins. Relaxing this order promised next to no gain, so its structure is the one to which the parallel start relaxed. The list leaves out the state without moments, which lies at +872.", "The electrons with a U may settle in several states, and this is the lowest that a search found in this cell."]}}